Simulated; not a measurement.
{"property": "formation energy and charge levels of a defect in a 2D semiconductor or insulator", "host": "monolayer GaS (GaSe type)", "formula": "GaS", "defect": "P on a site of S", "symbol": "P_S", "series": ["Atoms on a site of S, in monolayer GaS, with what is put in changing", "Monolayers with P on the site of an anion, with the host changing"], "method": "Plane-wave PAW DFT in our DFT code, on a free-standing monolayer that repeats only in its plane, with no symmetry and no vibrations. r²SCAN+rVV10 made 57 rough relaxations in a cell of 48 sites at one k-point, from different sites, remade bonds, random moves and net spins, and from the lowest neutral shapes among 120 relaxations in the learned potential PET-MAD and in another. r²SCAN+rVV10 relaxed the lowest few at each charge in the main cell of 144 sites at Γ, and HSE06, which has no dispersion here, relaxed the lowest few of those, and each charge's shape at the next. r²SCAN+rVV10 also tried HSE06's lowest. rev-vdW-DF2 relaxed only r²SCAN+rVV10's lowest, or failing that HSE06's. Each of these three functionals has its own lattice, which is held. Forces were brought under 0.025 eV/Å. The charges from −2 to +2 were tried. The screened hybrid is a single point on HSE06's structure. It is r²SCAN with a share of exact exchange that follows the sheet's calculated screening, from 15% at short range to 100% at long range. Spin–orbit coupling is only in the values that name it, which are single points with any moment along the normal. Each listed charge's lowest state in the main cell was tested by our DFT code's search for lower electronic states. A charged cell is corrected to a lone defect by our own form of the dielectric-slab correction (after Komsa and others, Phys. Rev. X 4, 031044), with r²SCAN+rVV10's static polarisabilities and the far atoms' potentials.", "lab_check_and_known_error": "This kind missed its lab check for levels, sites and ionisation energies, and passed it for the type of doping. The levels were measured by tunnelling in Mo and W dichalcogenides on substrates, while these sheets are free, and are themselves uncertain by 0.1 to 0.35 eV. With spin–orbit shifts added, HSE06's one-electron levels missed 21 measured depths by 0.30 eV on average (14% of the gap, against a mark of 10%), mostly by being shallower, and ordered 87% of clearly different pairs rightly. Its charge transition levels missed 12 by 0.29 eV (15%), the screened hybrid's by 0.27 (14%), and both ordered only 55% rightly. HSE06 had the measured type of doping in 24 of 26 cases, and the site, shape or spin in 10 of 14, some of them measured on thicker crystals, and two hosts' ionisation energies missed by 3% on average. Before doubtful measurements were set aside those were 25 of 29, 10 of 15 and, for three hosts, 6%. No formation energy was checked against a measurement. In r²SCAN+rVV10, and mostly in Mo and W dichalcogenides, a cell about twice as large moved formation energies and levels by 0.02 eV on average (under 1% of the mean energy or gap), though a shallow carrier's can move by 0.2. In that functional VASP repeated 49 formation energies to 0.02 eV on average (0.7% of their mean size), and 99 levels to under 0.01 eV (0.3% of the gap). In 59 cases from across this kind, a search with three times the starts found an HSE06 state that was over 0.1 eV lower (4% of a typical gap) at 10 of 195 charges, by up to 0.85 eV, though at none in a Mo or W dichalcogenide.", "definitions": "A defect counts as named while its guests stay near their sites and no other atom leaves its own by most of a bond. Other defects of the same atoms, such as swaps, weren't searched in full. Charge transition levels are thermodynamic, between the lowest shapes and spins found at each charge, and include the weakly screened energy of charging a sheet in vacuum. Of the band gaps, only the screened hybrid's and G₀W₀'s have that energy too, so a level just beyond another method's edge (a negative depth) can be inside a free sheet's gap. The screened hybrid's depths can be a few tenths of an eV too large, as its gap is mostly wider than G₀W₀'s and lacks spin–orbit coupling. A substrate or a dielectric would narrow the gap, and make donors and acceptors shallower. A carrier spreads over the cell if its mean weight on the outer half of the atoms is over 60% of that on all. A charge that is only such a carrier isn't counted, and a method that doesn't hold a charge has no value for its levels. A defect that is positive at mid-gap acts as a donor, and one that is negative as an acceptor, while a neutral one may still be a deep trap. There two charges are given where a level lies within 0.1 eV, and a neutral defect's spread carrier counts as given up. The screening length is 2π times the in-plane polarisability. One-electron levels are Kohn–Sham eigenvalues above that method's valence band, aligned by the far atoms with no charge correction. They're among the ten bands on either side of the last filled one, less those that spread over the cell. Without spin or spin–orbit coupling each holds two electrons. HSE06's solid reservoirs have r²SCAN+rVV10's cells, which are scaled to its own minimum unless they hold layers, chains or molecules. In a limit that is rich in one of the host's elements, the monolayer sets the other's, and no further compound is considered. A method in which the monolayer is unstable against its elements has no such limits. Heights count from the bent sheet, and nearest atoms are in Å from the defect's middle, with z along the normal. Moments are Hirshfeld's. A small v is a vacancy.", "notes": ["At the charge +2, r²SCAN+rVV10 didn't hold a further hole at the defect.", "At the charge -2, r²SCAN+rVV10 didn't hold a further electron at the defect.", "In HSE06 the charge +1 is stable over less than 0.15 eV, which is within the method's error."], "host_values": {"lattice_constants_Å": {"HSE06": [3.598], "r²SCAN+rVV10": [3.577], "rev-vdW-DF2": [3.61]}, "bonds_in_HSE06_Å": {"Ga–S": [2.33], "Ga–Ga": [2.46]}, "band_gap_eV": {"HSE06": 3.24, "screened hybrid": 4.29, "r²SCAN+rVV10": 2.81, "rev-vdW-DF2": 2.43, "r²SCAN+rVV10 with spin–orbit coupling": 2.8, "G₀W₀ from r²SCAN, on HSE06's structure": 4.25}, "valence_band_from_the_vacuum_eV": {"HSE06": -6.78, "screened hybrid": -7.34, "r²SCAN+rVV10": -6.49, "rev-vdW-DF2": -6.45, "r²SCAN+rVV10 with spin–orbit coupling": -6.49}, "static_screening_length_in_r²SCAN+rVV10_Å": 32.8, "carriers_trapped_by_the_perfect_sheet": {"about": "In the same cells and methods, the sheet with no defect was searched for a pair of holes or of electrons that traps itself, from joined atoms and broken bonds, and in HSE06 for a single carrier, from a few distortions. A positive depth means that they are lower trapped than in the band, and a negative one that the state is metastable. No barrier to trapping was calculated, and none of this was checked against a measurement.", "states": [{"carriers": "two electrons", "structure_in_HSE06": "Of the host's atoms, these have drawn together: Ga–Ga from 4.36 to 2.71 Å. Of the host's atoms, these have drawn apart: Ga–S from 2.33 to 3.26 Å and Ga–S from 2.33 to 3.27 Å.", "transition": "(0/-2)", "below_the_conduction_band_eV": {"HSE06": -0.64, "screened hybrid": -0.13, "r²SCAN+rVV10": -0.77}}, {"carriers": "a hole", "structure_in_HSE06": "No bond is made or broken. The largest moment is 0.12 μB, on Ga.", "transition": "(+1/0)", "above_the_valence_band_eV": {"HSE06": -0.27, "screened hybrid": 0.25}}, {"carriers": "two holes", "structure_in_HSE06": "Of the host's atoms, these have drawn apart: Ga–Ga from 2.46 to 4.32 Å.", "transition": "(+2/0)", "above_the_valence_band_eV": {"HSE06": -0.43, "screened hybrid": 0.01, "r²SCAN+rVV10": -0.83}}]}, "formation_energy_eV_per_formula_unit": {"HSE06": -1.55, "r²SCAN+rVV10": -1.46, "rev-vdW-DF2": -1.28}}, "formation_energy_when_neutral_eV": {"from black P and α-S": {"HSE06": 2.11, "r²SCAN+rVV10": 2.09, "rev-vdW-DF2": 1.98}, "on the two limits": "They are lower bounds, since a guest's own compounds with the host's elements may form first, which can raise them by several eV.", "Ga-rich, with P from black P": {"HSE06": 0.56, "r²SCAN+rVV10": 0.63, "rev-vdW-DF2": 0.7}, "S-rich, with P from black P": {"HSE06": 2.11, "r²SCAN+rVV10": 2.09, "rev-vdW-DF2": 1.98}}, "charge_with_the_Fermi_level_at_mid_gap": {"HSE06": "-1", "screened hybrid": "-1", "r²SCAN+rVV10": "-1", "rev-vdW-DF2": "-1"}, "charges_stable_within_the_gap": {"HSE06": [1, 0, -1], "screened hybrid": [1, 0, -1]}, "charge_transition_levels": [{"transition": "(+1/0)", "from_the_vacuum_eV": {"HSE06": -6.72, "screened hybrid": -6.8, "r²SCAN+rVV10": -6.6, "rev-vdW-DF2": -6.54, "r²SCAN+rVV10 with spin–orbit coupling": -6.6}, "above_the_valence_band_eV": {"HSE06": 0.05, "screened hybrid": 0.53, "r²SCAN+rVV10": -0.1, "rev-vdW-DF2": -0.09, "r²SCAN+rVV10 with spin–orbit coupling": -0.11}, "below_the_conduction_band_eV": {"HSE06": 3.18, "screened hybrid": 3.76, "r²SCAN+rVV10": 2.91, "rev-vdW-DF2": 2.52, "r²SCAN+rVV10 with spin–orbit coupling": 2.91}}, {"transition": "(0/-1)", "from_the_vacuum_eV": {"HSE06": -5.41, "screened hybrid": -5.42, "r²SCAN+rVV10": -5.37, "rev-vdW-DF2": -5.49, "r²SCAN+rVV10 with spin–orbit coupling": -5.37}, "above_the_valence_band_eV": {"HSE06": 1.37, "screened hybrid": 1.92, "r²SCAN+rVV10": 1.12, "rev-vdW-DF2": 0.95, "r²SCAN+rVV10 with spin–orbit coupling": 1.12}, "below_the_conduction_band_eV": {"HSE06": 1.87, "screened hybrid": 2.37, "r²SCAN+rVV10": 1.69, "rev-vdW-DF2": 1.48, "r²SCAN+rVV10 with spin–orbit coupling": 1.69}}], "agreement_of_the_methods": "HSE06, r²SCAN+rVV10 and rev-vdW-DF2 agree on the sign of the formation energy from the elements, and span 0.13 eV, or 6% of the largest. HSE06, screened hybrid, r²SCAN+rVV10 and rev-vdW-DF2 agree on its charge at mid-gap. From the vacuum, the 4 functionals' (+1/0) levels span 0.26 eV, or 8% of HSE06's gap. From the vacuum, the 4 functionals' (0/-1) levels span 0.12 eV, or 4% of HSE06's gap.", "states": [{"charge": 1, "method": "HSE06", "net_spin_μB": 0, "structure": "One P lies 0.36 Å inwards from a site of S, with 3 Ga at 2.29 Å.", "Bader_charges_e": ["P -0.65"], "one_electron_levels_in_the_gap_eV": {"HSE06": ["0.73: empty, 35% on Ga, 33% on P, 32% on S"], "r²SCAN+rVV10 with spin–orbit coupling": ["0.37 (×2): empty"]}, "charge_correction_eV": 0.8, "nearest_atoms": ["P 0.00 0.00 1.98", "Ga -1.90 1.10 1.31", "Ga 0.00 -2.19 1.31", "Ga 1.90 1.10 1.30", "S 1.83 3.17 2.30", "S 3.66 0.00 2.30", "S -1.83 -3.17 2.30", "S -3.66 0.00 2.30", "S -1.83 3.17 2.30", "S 1.83 -3.17 2.30"]}, {"charge": 0, "method": "HSE06", "net_spin_μB": 1, "structure": "One P lies 0.16 Å inwards from a site of S, with 3 Ga at 2.32 Å.", "largest_moments_μB": ["P 0.53"], "Bader_charges_e": ["P -0.71"], "one_electron_levels_in_the_gap_eV": {"HSE06": ["0.23: up, filled, 44% on S, 36% on Ga, 19% on P", "0.03 (×2): down, filled, 61% on S, 37% on Ga", "1.38: down, empty, 46% on P, 33% on Ga, 20% on S"], "r²SCAN+rVV10 with spin–orbit coupling": ["0.02 (×2): filled", "0.22: filled", "0.90: empty"]}, "nearest_atoms": ["P 0.00 0.00 2.18", "Ga 0.00 -2.15 1.31", "Ga -1.86 1.07 1.31", "Ga 1.86 1.07 1.30", "S 3.65 0.00 2.33", "S 1.83 3.16 2.33", "S -1.83 3.16 2.33", "S 1.83 -3.16 2.33", "S -1.83 -3.16 2.33", "S -3.65 0.00 2.33"]}, {"charge": -1, "method": "HSE06", "net_spin_μB": 0, "structure": "One P lies 0.22 Å outwards from a site of S, with 3 Ga at 2.32 Å.", "Bader_charges_e": ["P -0.82"], "one_electron_levels_in_the_gap_eV": {"HSE06": ["0.16 (×2): filled, 57% on S, 38% on Ga, 5% on P", "0.65: filled, 36% on Ga, 33% on P, 31% on S"], "r²SCAN+rVV10 with spin–orbit coupling": ["0.15 (×4): filled", "0.62 (×2): filled"]}, "charge_correction_eV": 0.79, "nearest_atoms": ["P 0.00 0.00 2.59", "Ga 1.71 0.98 1.37", "Ga 0.00 -1.97 1.37", "Ga -1.70 0.98 1.37", "S 1.82 3.15 2.33", "S -1.82 3.15 2.33", "S 1.82 -3.15 2.33", "S 3.64 0.00 2.33", "S -1.82 -3.15 2.33", "S -3.64 0.00 2.33"]}], "run_times": ["r²SCAN+rVV10 single point in our DFT code (48 atoms): 14 s on 4 vCPUs (AMD EPYC).", "r²SCAN+rVV10 rough relaxations of the search, up to eight in turn, in our DFT code, 15 runs (48 atoms): 23 to 918 s each on 4 vCPUs (AMD EPYC, Intel Xeon).", "relaxations with a learned potential, and not DFT (48 atoms): 7 s on one shared H100.", "relaxations with the learned potential PET-MAD, and not DFT (48 atoms): 80 s on 16 vCPUs (AMD EPYC).", "r²SCAN+rVV10 single point in our DFT code, 5 runs (144 atoms): 38 to 89 s each on 16 vCPUs (AMD EPYC).", "r²SCAN+rVV10 relaxation in our DFT code, 6 runs (144 atoms): 54 to 581 s each on 16 vCPUs (AMD EPYC, Intel Xeon).", "HSE06 single point in our DFT code (144 atoms): 14 s on one H200.", "HSE06 relaxation in our DFT code, 2 runs (144 atoms): 15 to 20 s each on one H100.", "HSE06 relaxation in our DFT code, 5 runs (144 atoms): 16 to 24 s each on one H200.", "HSE06 search for a lower electronic state in our DFT code, 3 runs (144 atoms): 36 to 44 s each on one H200.", "r²SCAN+rVV10 search for a lower electronic state in our DFT code, 3 runs (144 atoms): 140 to 213 s each on 16 vCPUs (AMD EPYC).", "screened hybrid single point in our DFT code (144 atoms): 35 s on one H200.", "screened hybrid single point with a search for a lower electronic state in our DFT code (144 atoms): 51 s on one H100.", "rev-vdW-DF2 single point in our DFT code (144 atoms): 43 s on 16 vCPUs (AMD EPYC).", "rev-vdW-DF2 relaxation with a search for a lower electronic state in our DFT code, 3 runs (144 atoms): 71 to 142 s each on 16 vCPUs (AMD EPYC).", "r²SCAN+rVV10 spin–orbit single point in our DFT code (144 atoms): 12 s on one H200.", "r²SCAN+rVV10 spin–orbit single point with a search for a lower electronic state in our DFT code, 2 runs (144 atoms): 13 to 14 s each on one H200.", "screened hybrid single point with a search for a lower electronic state in our DFT code, 2 runs (144 atoms): 49 to 100 s each on one H200.", "r²SCAN+rVV10 spin–orbit single point with a search for a lower electronic state in our DFT code (144 atoms): 33 s on one H100."]}